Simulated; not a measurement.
{"formula": "SmTbCF2", "space_group": "P3m1", "property": "effective masses", "method": {"name": "r²SCAN without spin–orbit coupling or phonons, as the bare bands' conductivity masses, averaged over each edge's carriers at 300 K", "program": "Our DFT code and BoltzTraP2 26.3.1", "known_error": "We have no test with 4f electrons in the core, and in our tests against HSE06 with spin–orbit coupling, r²SCAN's mean masses were 8% off for the electrons of 12 semiconductors and 13% off for the holes of nine, which were mostly too light."}, "notes": ["A carrier's mass is the harmonic mean over directions.", "The distance to the next band is the least at one k-point, among the states within 0.1 eV of the edge.", "Real 4f levels, which are left out, can lie within the gap, and then take the place of a band edge.", "Coordinates of k are in the reciprocal axes of the conventional cell.", "The remaining notes are on the crystal's structure and ground state.", "Sm and Tb are calculated as trivalent, with their 4f electrons held in the core, so those moments and levels are left out. Their PAW files are pslibrary's, regenerated with an added f projector that was set by agreement with VASP.", "The gap in r²SCAN is typically 20 to 30% too narrow, by our tests."], "caution": "Some of these results are doubtful; see the notes after them.", "structure": {"cell": {"a": 3.729, "c": 6.397}, "sites": [["Sm", "1a", 0, 0, 0], ["Tb", "1b", "1/3", "2/3", 0.4328], ["C", "1c", "2/3", "1/3", 0.2175], ["F", "1a", 0, 0, 0.5948], ["F", "1b", "1/3", "2/3", 0.817]], "relaxed_in": "r²SCAN", "starting_structure": "a calculated one from the Open Quantum Materials Database"}, "values": {"electron_mass_mₑ": 0.56, "electron_masses_by_direction_mₑ": {"in the ab plane": 0.48, "along c": 0.84}, "electron_density_of_states_mass_mₑ": 1.4, "effective_density_of_conduction_states_at_300_K_per_cm3": 4e+19, "conduction_bottom_at": "M", "distance_to_the_next_conduction_band_eV": 3.01, "hole_mass_mₑ": 2.5, "hole_masses_by_direction_mₑ": {"in the ab plane": 1.8, "along c": 11}, "hole_density_of_states_mass_mₑ": 9.0, "effective_density_of_valence_states_at_300_K_per_cm3": 6.8e+20, "valence_top_at": "near k = (0, 0.06, 0.33)", "distance_to_the_next_valence_band_eV": 0.0}, "ground_state": {"method": "r²SCAN", "program": "our DFT code", "energy_above_hull_meV_per_atom": 3, "magnetic_order_without_4f_moments": "none"}, "notes_on_the_results": {"notes": ["HSE06 puts the valence top at A, so the holes' masses may differ from these.", "The remaining notes are on the crystal's structure and ground state.", "Sm's empty 4f level may really lie below the conduction band, and narrow the gap. Tb's filled 4f level can really lie above the anions' bands, and narrow the gap greatly. Sm is really divalent in salts such as its diiodide, but is held trivalent here. So this crystal may really lie above a mixture that holds Sm²⁺."]}, "run_times": {"this_property": ["Our DFT code, r²SCAN single point with band energies, 6 runs (5 atoms, 144 k-points): from 6 s (bands at 1 k-point) to 19 s (bands at 280 k-points) on 4 vCPUs (Intel Xeon), summing to 77 s.", "BoltzTraP2, band interpolation and Boltzmann transport (5 atoms, 3 bands, 582 irreducible k-points): 15 s on 4 vCPUs (AMD EPYC).", "Together these used 6.1 vCPU-minutes."]}}